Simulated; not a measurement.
{"formula": "Mg4ZnO5", "space_group": "C2/m", "property": "point defect", "of": {"defect": "Cl on O's site", "site": ["O", "4i", 0.3974, 0, 0.1022]}, "method": {"name": "HSE06 supercell at one k-point, with the atoms held where r²SCAN left them after a search in PBEsol, and corrected for its size", "program": "VASP 6.6.1, with our DFT code for the band gap and the permittivities, and pydefect 0.10.1 for the correction", "known_error": "Twenty donors' levels were 0.13 eV from measured ones on average, but the eight deeper than 0.1 eV were 0.3 off and the worst 1.2."}, "notes": ["Charges from +1 to −1 were calculated, in a supercell of 100 atoms whose images lie 9.9 Å apart. There, at one mean-value k-point, away from Γ, VASP relaxed twelve defect structures with PBEsol, and then, with r²SCAN, the best at each charge that the defect held. A relaxation stops, often at its first step in the second functional, once it is predicted to gain under 4 meV more in the first or 8 meV in the second, and that gain is counted. One that runs out of steps may have up to 50 meV left. The size correction (after Kumagai and Oba) uses a static permittivity of 11.5 to 12.3 by axis. Of three sites it is on the one that is lowest at a charge of +1, by 0.19 and 0.22 eV in PBEsol. Its other charges were started only there, and on another site its levels may differ.", "Only the nearest neighbours are listed, so longer bonds may be left out.", "The remaining notes are on the crystal's structure and ground state.", "The gap in r²SCAN is typically 20 to 30% too narrow, by our tests."], "caution": "Some of these results are doubtful; see the notes after them.", "structure": {"cell": {"a": 9.89, "b": 2.984, "c": 7.304, "beta": 119.53}, "sites": [["Mg", "4i", 0.2017, 0, 0.7996], ["Mg", "4i", 0.4016, 0, 0.602], ["Zn", "2a", 0, 0, 0], ["O", "2c", 0, 0, 0.5], ["O", "4i", 0.2013, 0, 0.303], ["O", "4i", 0.3974, 0, 0.1022]], "relaxed_in": "r²SCAN", "starting_structure": "a calculated one from the Alexandria database"}, "values": {"host_band_gap_eV": 5.4, "stable_charges": [1, 0], "further_charges_may_be_stable": true, "transition_levels": [{"charges": "+1/0", "above_valence_band_eV": null, "below_conduction_band_eV": null}]}, "ground_state": {"method": "r²SCAN", "program": "our DFT code", "energy_above_hull_meV_per_atom": 18, "magnetic_order": "none"}, "notes_on_the_results": {"notes": ["VASP then ran HSE06 on two of the defect's structures and on the perfect cell, with the atoms held. Those are the states that were stable in r²SCAN or might become so, and the hybrid hasn't tested any other charge. The valence-band top is the perfect cell's highest level, moved by r²SCAN's step from its k-point to the true top, and the gap of 5.4 eV is HSE06's by our DFT code.", "As the Fermi level rises through the gap, the defect's charge goes from +1 to 0. (+1/0) isn't settled: at a charge of 0, the search for a trapped electron found only one that has at most a quarter of its orbital on any one atom, and whose depth this method can't give. It isn't known whether the defect can turn negative.", "Counting from the valence-band top, the study from r²SCAN's energies, in the same gap, has (+1/0) not settled.", "At a charge of +1, it has 4 Mg at 2.33 Å and 2 Zn at 2.33 Å, where O had 4 Mg at 2.10 Å and 2 Zn at 2.14 Å.", "In HSE06 some of the charge is in a band at a charge of 0, so that state is left out.", "At a charge of −1 the extra electrons spread widely from each of the search's usual starting structures that settled in PBEsol, whose conduction band lies too low. So four distorted starting structures were relaxed again at a k-point where that band lies 1.10 eV higher. None gave a settled structure with those electrons localised in the gap. A DX centre isn't ruled out.", "These further numbers aren't settled. A state at a charge of 0 isn't counted, since some of the charge is in a band. If it is counted, then by HSE06's own states, at +1 and 0, (+1/0) lies 0.31 eV inside the conduction band. The energy of an electron in a wide orbital depends on the cell. At its one k-point, the perfect crystal's lowest empty level lies 0.59 eV above the conduction-band bottom, and the electron gains up to 0.14 eV by exchange with itself.", "HSE06 often makes so wide a gap too narrow, by a few tenths of an eV or, in the widest, by over 2 eV, so levels may lie further from one edge or both than is given, and one just inside the true gap may be missed."]}, "run_times": {"this_property": ["Our DFT code, r²SCAN single point (10 atoms, 108 k-points): 5 s on 4 vCPUs (Intel Xeon 6975P-C).", "Our DFT code, HSE06 single point with band energies (10 atoms, 81 k-points, bands at 4 k-points): 25 s on 16 vCPUs (AMD EPYC).", "Our DFT code, r²SCAN single point with band energies (10 atoms, 225 k-points, bands at 4 k-points): 6 s on 4 vCPUs (AMD EPYC 9R45).", "Our DFT code, r²SCAN DFPT Γ-point phonons, permittivity and Born charges with their ground state (10 atoms, 108 k-points, further k-points of its own for the field's response): 68 s on 4 vCPUs (Intel Xeon Platinum 8488C).", "pydefect, finite-size charge corrections, 15 runs: 2 to 4 s each on 4 vCPUs (AMD EPYC), summing to 41 s.", "Its runs, timed or not, include those on the perfect crystal, and the semilocal search for the defect's structures."]}}